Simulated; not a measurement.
{"formula": "RbCa(CO3)F", "space_group": "P-62m", "property": "spin–orbit splittings at the band edges", "method": {"name": "r²SCAN with spin–orbit coupling", "program": "dft", "known_error": "In our tests on 11 semiconductors with no atom heavier than tellurium, r²SCAN's split-off energies were typically 5% under the measured ones (in Carrier and Wei, arXiv:cond-mat/0403409), while its gaps are usually too narrow, and its spin splittings have had only one test against measurement (Sakano et al., arXiv:1205.3005)."}, "notes": ["The bands, and so the gap, were made self-consistent with spin–orbit coupling, with no atom moved.", "The remaining notes are on the crystal's structure and ground state.", "The gap in r²SCAN is typically 20 to 30% too narrow, by our tests."], "structure": {"cell": {"a": 9.163, "c": 4.433}, "sites": [["Rb", "3f", 0.2812, 0, 0], ["Ca", "3g", 0.6125, 0, 0.5], ["C", "1b", 0, 0, 0.5], ["C", "2d", "1/3", "2/3", 0.5], ["O", "3g", 0.8599, 0, 0.5], ["O", "6k", 0.2054, 0.516, 0.5], ["F", "3f", 0.6157, 0, 0]], "relaxed_in": "r²SCAN", "starting_structure": "a measured one from the Crystallography Open Database"}, "values": {"r²SCAN_gap_without_the_coupling_eV": 5.01, "r²SCAN_gap_with_the_coupling_eV": 5.01, "valence_top_at": "Γ", "conduction_bottom_at": "Γ", "valence_spin_splitting_meV": 0, "valence_spin_splitting_coefficient_α_eV_Å": "under 0.05", "conduction_spin_splitting_meV": 0, "conduction_spin_splitting_coefficient_α_eV_Å": "under 0.05"}, "ground_state": {"method": "r²SCAN", "program": "dft", "energy_above_hull_meV_per_atom": 0, "magnetic_order": "none"}, "notes_on_the_results": {"notes": ["Without the coupling, neither edge is a threefold level that lies clear of the other bands, so no split-off energy is given.", "Spins at the valence edge: the band's two branches lie within 1 meV of each other. Near Γ they have no splitting that is linear in k, or one with a coefficient under 0.05 eV Å.", "Spins at the conduction edge: the band's two branches lie within 1 meV of each other. Near Γ they have no splitting that is linear in k, or one with a coefficient under 0.05 eV Å."]}, "run_times": {"this_property": ["r²SCAN+SOC single point with band energies (21 atoms, 45 k-points, with a search for the band edges over many further k-points): 54 s on 16 vCPUs (AMD EPYC)."]}}